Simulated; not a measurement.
{"material": "amorphous Si₀.₈P₀.₂O₂.₁ on GaN", "family": "amorphous insulators on GaN and silicon carbide", "design": {"channel": "GaN", "host": "Si", "guest": "P", "share": 0.2, "nitrogen": 0}, "what": "one periodic stack of amorphous Si₀.₈P₀.₂O₂.₁ and GaN(0001), with two interfaces", "formula": "Ga120H18N120O93P8Si32", "method": "Quenched from the melt with the learned potential PET-MAD, and partly relaxed in r²SCAN with the channel's inner planes held. The barriers use this stack's line-up, HSE06 edges for the channel, and dielectric-dependent PBE0 edges for the vibrating glass. The channel is two mirrored halves, whose backs are capped with hydrogen and face each other across a gap.", "check_against_measurements": {"summary": "Barriers for holes were compared with 18 photoemission values from three groups, mostly of simple oxides on GaN. A change of insulator within one group's values was 0.63 eV off, against 1.03 eV for predicting no change, but among the metal oxides alone it was hardly better than predicting no change. Barriers for electrons failed the same check (1.6 eV off, no better than no change), and oxynitrides, the interface's own dipole and the other properties are unchecked.", "properties": {"barrier for holes": {"bar": "missed, with an error in a change of 0.63 eV, where 0.5 was allowed and predicting no change gives 1.03", "least_change_taken_as_resolved": "0.65 eV"}}, "failed": {"barrier for electrons": "an error in a change of 1.63 eV, against a bar of 0.50 and 1.60 for predicting no change"}}, "known_limit": "Against 12 measured cases on GaN and SiC, ten of this method's conduction edges were within about 0.8 eV, as often high as low. MgO's was about 3 eV too low, and that of an oxide of Al and Ti 1.5 eV too high. So a change in the barrier for electrons between insulators was no better than predicting none.", "caveats": ["By our own rule, a cell is partly crystallised if its cations' strongest Bragg peak is over half a perfect crystal's. Glassy ones have 0.15 to 0.4 of it, and some lie between.", "The hybrid's gaps of these glasses can miss those of real films by about 2 eV either way. Silica's is 9.9 eV against a measured 8.9 (Afanas'ev and Stesmans, 2000), and MgO's barriers on GaN are 2.3 eV for holes and 0.1 for electrons, against a measured 1.2 and 2.8 (Supardan and colleagues, 2019)."], "against_photoemission": "This very pair wasn't compared. In the check's SiO₂ on GaN, the barrier for holes is within 0.1 eV of the median of 2 series of measurements (whose values span 1.2 eV). This design may miss by another amount.", "quench_ps": 13.8, "partly_crystallised": false, "strongest_bragg_peak_of_the_cations": 0.205, "barriers_ev": {"electrons": 4.423, "holes": 1.65}, "r2scan_gap_at_one_k_point_ev": 2.047, "largest_force_left_ev_angstrom": 0.058, "structure_from_learned_potential": {"lattice_angstrom": [[9.567, 5.524, 0.0], [-9.567, 5.524, 0.0], [0.0, 0.0, 47.799]], "sites_fractional": [["Ga", 0.0006, 0.505, 0.5861], ["Ga", 0.1663, 0.839, 0.5873], ["Ga", 0.9999, 0.0012, 0.5869], ["Ga", 0.1677, 0.3393, 0.5862], ["Ga", 0.3411, 0.6737, 0.5878], ["Ga", 0.3369, 0.1704, 0.5873], ["Ga", 0.5018, 0.5059, 0.5872], ["Ga", 0.6718, 0.837, 0.5876], ["Ga", 0.4928, 0.9998, 0.5873], ["Ga", 0.6638, 0.3386, 0.5832], ["Ga", 0.8335, 0.668, 0.5838], ["Ga", 0.8306, 0.1799, 0.5898], ["N", 0.1725, 0.672, 0.5759], ["N", 0.3295, 0.0017, 0.5728], ["N", 0.1674, 0.1697, 0.5749], ["N", 0.3352, 0.5072, 0.5735], ["N", 0.504, 0.8373, 0.5739], ["N", 0.4977, 0.3398, 0.5727], ["N", 0.6679, 0.6703, 0.5726], ["N", 0.8351, 0.0114, 0.5763], ["N", 0.6611, 0.1661, 0.5741], ["N", 0.8361, 0.504, 0.5711], ["N", 0.0012, 0.8374, 0.5719], ["N", 0.998, 0.3362, 0.5737], ["Ga", 0.168, 0.6677, 0.5333], ["Ga", 0.3327, 0.0001, 0.5326], ["Ga", 0.1671, 0.1668, 0.5332], ["Ga", 0.3341, 0.5015, 0.5328], ["Ga", 0.5005, 0.8336, 0.533], ["Ga", 0.499, 0.3343, 0.5323], ["Ga", 0.6664, 0.6669, 0.5323], ["Ga", 0.8335, 0.0019, 0.5337], ["Ga", 0.666, 0.1655, 0.5329], ["Ga", 0.8341, 0.5009, 0.5314], ["Ga", 0.0006, 0.8341, 0.532], ["Ga", 0.9991, 0.333, 0.5329], ["N", 0.0, 0.5, 0.5193], ["N", 0.1667, 0.8333, 0.5193], ["N", 0.0, 0.0, 0.5193], ["N", 0.1667, 0.3333, 0.5193], ["N", 0.3333, 0.6667, 0.5193], ["N", 0.3333, 0.1667, 0.5193], ["N", 0.5, 0.5, 0.5193], ["N", 0.6667, 0.8333, 0.5193], ["N", 0.5, 0.0, 0.5193], ["N", 0.6667, 0.3333, 0.5193], ["N", 0.8333, 0.6667, 0.5193], ["N", 0.8333, 0.1667, 0.5193], ["Ga", 0.0, 0.5, 0.4783], ["Ga", 0.1667, 0.8333, 0.4783], ["Ga", 0.0, 0.0, 0.4783], ["Ga", 0.1667, 0.3333, 0.4783], ["Ga", 0.3333, 0.6667, 0.4783], ["Ga", 0.3333, 0.1667, 0.4783], ["Ga", 0.5, 0.5, 0.4783], ["Ga", 0.6667, 0.8333, 0.4783], ["Ga", 0.5, 0.0, 0.4783], ["Ga", 0.6667, 0.3333, 0.4783], ["Ga", 0.8333, 0.6667, 0.4783], ["Ga", 0.8333, 0.1667, 0.4783], ["N", 0.1667, 0.6667, 0.4649], ["N", 0.3333, 1.0, 0.4649], ["N", 0.1667, 0.1667, 0.4649], ["N", 0.3333, 0.5, 0.4649], ["N", 0.5, 0.8333, 0.4649], ["N", 0.5, 0.3333, 0.4649], ["N", 0.6667, 0.6667, 0.4649], ["N", 0.8333, 1.0, 0.4649], ["N", 0.6667, 0.1667, 0.4649], ["N", 0.8333, 0.5, 0.4649], ["N", 0.0, 0.8333, 0.4649], ["N", 1.0, 0.3333, 0.4649], ["Ga", 0.1667, 0.6667, 0.424], ["Ga", 0.3333, 1.0, 0.424], ["Ga", 0.1667, 0.1667, 0.424], ["Ga", 0.3333, 0.5, 0.424], ["Ga", 0.5, 0.8333, 0.424], ["Ga", 0.5, 0.3333, 0.424], ["Ga", 0.6667, 0.6667, 0.424], ["Ga", 0.8333, 1.0, 0.424], ["Ga", 0.6667, 0.1667, 0.424], ["Ga", 0.8333, 0.5, 0.424], ["Ga", 0.0, 0.8333, 0.424], ["Ga", 1.0, 0.3333, 0.424], ["N", 0.0, 0.5, 0.4106], ["N", 0.1667, 0.8333, 0.4106], ["N", 0.0, 0.0, 0.4106], ["N", 0.1667, 0.3333, 0.4106], ["N", 0.3333, 0.6667, 0.4106], ["N", 0.3333, 0.1667, 0.4106], ["N", 0.5, 0.5, 0.4106], ["N", 0.6667, 0.8333, 0.4106], ["N", 0.5, 0.0, 0.4106], ["N", 0.6667, 0.3333, 0.4106], ["N", 0.8333, 0.6667, 0.4106], ["N", 0.8333, 0.1667, 0.4106], ["Ga", 0.0, 0.5, 0.3697], ["Ga", 0.1667, 0.8333, 0.3697], ["Ga", 0.0, 0.0, 0.3697], ["Ga", 0.1667, 0.3333, 0.3697], ["Ga", 0.3333, 0.6667, 0.3697], ["Ga", 0.3333, 0.1667, 0.3697], ["Ga", 0.5, 0.5, 0.3697], ["Ga", 0.6667, 0.8333, 0.3697], ["Ga", 0.5, 0.0, 0.3697], ["Ga", 0.6667, 0.3333, 0.3697], ["Ga", 0.8333, 0.6667, 0.3697], ["Ga", 0.8333, 0.1667, 0.3697], ["N", 0.1667, 0.6667, 0.3563], ["N", 0.3333, 1.0, 0.3563], ["N", 0.1667, 0.1667, 0.3563], ["N", 0.3333, 0.5, 0.3563], ["N", 0.5, 0.8333, 0.3563], ["N", 0.5, 0.3333, 0.3563], ["N", 0.6667, 0.6667, 0.3563], ["N", 0.8333, 1.0, 0.3563], ["N", 0.6667, 0.1667, 0.3563], ["N", 0.8333, 0.5, 0.3563], ["N", 0.0, 0.8333, 0.3563], ["N", 1.0, 0.3333, 0.3563], ["H", 0.3333, 1.0, 0.3349], ["H", 0.1667, 0.1667, 0.3349], ["H", 0.3333, 0.5, 0.3349], ["H", 0.5, 0.8333, 0.3349], ["H", 0.6667, 0.6667, 0.3349], ["H", 0.6667, 0.1667, 0.3349], ["H", 0.8333, 0.5, 0.3349], ["H", 0.0, 0.8333, 0.3349], ["H", 1.0, 0.3333, 0.3349], ["Ga", 0.0081, 0.5017, 0.9979], ["Ga", 0.1717, 0.8338, 0.9987], ["Ga", 0.9971, 0.9866, 0.0008], ["Ga", 0.1706, 0.3273, 0.9999], ["Ga", 0.3365, 0.6623, 0.9989], ["Ga", 0.3383, 0.1645, 0.9999], ["Ga", 0.5031, 0.4958, 0.0027], ["Ga", 0.6669, 0.8256, 0.0005], ["Ga", 0.5102, 0.9957, 0.0004], ["Ga", 0.6715, 0.3282, 0.9981], ["Ga", 0.8384, 0.6614, 0.9984], ["Ga", 0.832, 0.1622, 0.0068], ["N", 0.173, 0.6682, 0.0123], ["N", 0.341, 0.9985, 0.012], ["N", 0.1645, 0.1561, 0.0131], ["N", 0.3339, 0.4952, 0.0142], ["N", 0.5014, 0.8273, 0.0141], ["N", 0.5067, 0.3306, 0.0135], ["N", 0.6732, 0.6607, 0.014], ["N", 0.8328, 0.9951, 0.0136], ["N", 0.6691, 0.166, 0.0155], ["N", 0.8384, 0.4927, 0.0125], ["N", 0.0041, 0.8246, 0.014], ["N", 0.0034, 0.3305, 0.012], ["Ga", 0.1679, 0.6675, 0.0535], ["Ga", 0.3341, 0.9995, 0.0536], ["Ga", 0.1665, 0.1651, 0.0541], ["Ga", 0.3336, 0.5003, 0.0545], ["Ga", 0.4997, 0.8322, 0.0543], ["Ga", 0.5015, 0.333, 0.0543], ["Ga", 0.6683, 0.6657, 0.0545], ["Ga", 0.833, 0.9977, 0.0551], ["Ga", 0.6655, 0.1672, 0.0556], ["Ga", 0.8338, 0.4988, 0.0533], ["Ga", 0.0005, 0.831, 0.0543], ["Ga", 0.0022, 0.3354, 0.0544], ["N", 0.0, 0.5, 0.0677], ["N", 0.1667, 0.8333, 0.0677], ["N", 0.0, 0.0, 0.0677], ["N", 0.1667, 0.3333, 0.0677], ["N", 0.3333, 0.6667, 0.0677], ["N", 0.3333, 0.1667, 0.0677], ["N", 0.5, 0.5, 0.0677], ["N", 0.6667, 0.8333, 0.0677], ["N", 0.5, 0.0, 0.0677], ["N", 0.6667, 0.3333, 0.0677], ["N", 0.8333, 0.6667, 0.0677], ["N", 0.8333, 0.1667, 0.0677], ["Ga", 0.0, 0.5, 0.1087], ["Ga", 0.1667, 0.8333, 0.1087], ["Ga", 0.0, 0.0, 0.1087], ["Ga", 0.1667, 0.3333, 0.1087], ["Ga", 0.3333, 0.6667, 0.1087], ["Ga", 0.3333, 0.1667, 0.1087], ["Ga", 0.5, 0.5, 0.1087], ["Ga", 0.6667, 0.8333, 0.1087], ["Ga", 0.5, 0.0, 0.1087], ["Ga", 0.6667, 0.3333, 0.1087], ["Ga", 0.8333, 0.6667, 0.1087], ["Ga", 0.8333, 0.1667, 0.1087], ["N", 0.1667, 0.6667, 0.1221], ["N", 0.3333, 1.0, 0.1221], ["N", 0.1667, 0.1667, 0.1221], ["N", 0.3333, 0.5, 0.1221], ["N", 0.5, 0.8333, 0.1221], ["N", 0.5, 0.3333, 0.1221], ["N", 0.6667, 0.6667, 0.1221], ["N", 0.8333, 1.0, 0.1221], ["N", 0.6667, 0.1667, 0.1221], ["N", 0.8333, 0.5, 0.1221], ["N", 0.0, 0.8333, 0.1221], ["N", 1.0, 0.3333, 0.1221], ["Ga", 0.1667, 0.6667, 0.163], ["Ga", 0.3333, 1.0, 0.163], ["Ga", 0.1667, 0.1667, 0.163], ["Ga", 0.3333, 0.5, 0.163], ["Ga", 0.5, 0.8333, 0.163], ["Ga", 0.5, 0.3333, 0.163], ["Ga", 0.6667, 0.6667, 0.163], ["Ga", 0.8333, 1.0, 0.163], ["Ga", 0.6667, 0.1667, 0.163], ["Ga", 0.8333, 0.5, 0.163], ["Ga", 0.0, 0.8333, 0.163], ["Ga", 1.0, 0.3333, 0.163], ["N", 0.0, 0.5, 0.1764], ["N", 0.1667, 0.8333, 0.1764], ["N", 0.0, 0.0, 0.1764], ["N", 0.1667, 0.3333, 0.1764], ["N", 0.3333, 0.6667, 0.1764], ["N", 0.3333, 0.1667, 0.1764], ["N", 0.5, 0.5, 0.1764], ["N", 0.6667, 0.8333, 0.1764], ["N", 0.5, 0.0, 0.1764], ["N", 0.6667, 0.3333, 0.1764], ["N", 0.8333, 0.6667, 0.1764], ["N", 0.8333, 0.1667, 0.1764], ["Ga", 0.0, 0.5, 0.2173], ["Ga", 0.1667, 0.8333, 0.2173], ["Ga", 0.0, 0.0, 0.2173], ["Ga", 0.1667, 0.3333, 0.2173], ["Ga", 0.3333, 0.6667, 0.2173], ["Ga", 0.3333, 0.1667, 0.2173], ["Ga", 0.5, 0.5, 0.2173], ["Ga", 0.6667, 0.8333, 0.2173], ["Ga", 0.5, 0.0, 0.2173], ["Ga", 0.6667, 0.3333, 0.2173], ["Ga", 0.8333, 0.6667, 0.2173], ["Ga", 0.8333, 0.1667, 0.2173], ["N", 0.1667, 0.6667, 0.2307], ["N", 0.3333, 1.0, 0.2307], ["N", 0.1667, 0.1667, 0.2307], ["N", 0.3333, 0.5, 0.2307], ["N", 0.5, 0.8333, 0.2307], ["N", 0.5, 0.3333, 0.2307], ["N", 0.6667, 0.6667, 0.2307], ["N", 0.8333, 1.0, 0.2307], ["N", 0.6667, 0.1667, 0.2307], ["N", 0.8333, 0.5, 0.2307], ["N", 0.0, 0.8333, 0.2307], ["N", 1.0, 0.3333, 0.2307], ["H", 0.3333, 1.0, 0.2521], ["H", 0.1667, 0.1667, 0.2521], ["H", 0.3333, 0.5, 0.2521], ["H", 0.5, 0.8333, 0.2521], ["H", 0.6667, 0.6667, 0.2521], ["H", 0.6667, 0.1667, 0.2521], ["H", 0.8333, 0.5, 0.2521], ["H", 0.0, 0.8333, 0.2521], ["H", 1.0, 0.3333, 0.2521], ["O", 0.2378, 0.6824, 0.858], ["O", 0.8346, 0.6046, 0.9623], ["O", 0.9863, 0.8577, 0.8367], ["O", 0.3429, 0.3315, 0.9169], ["O", 0.3069, 0.82, 0.6726], ["O", 0.1241, 0.8456, 0.7034], ["O", 0.1764, 0.5591, 0.9074], ["Si", 0.5352, 0.6782, 0.6391], ["Si", 0.6825, 0.6844, 0.9034], ["O", 0.5971, 0.8086, 0.7749], ["Si", 0.926, 0.9358, 0.9356], ["O", 0.0085, 0.3196, 0.9276], ["P", 0.895, 0.1769, 0.9184], ["O", 0.7167, 0.5029, 0.8013], ["O", 0.1328, 0.5212, 0.72], ["O", 0.993, 0.9565, 0.625], ["P", 0.6561, 0.2346, 0.8514], ["O", 0.3658, 0.6392, 0.7544], ["O", 0.6795, 0.5699, 0.6846], ["Si", 0.3387, 0.8329, 0.8434], ["Si", 0.2069, 0.5433, 0.8743], ["P", 0.5539, 0.585, 0.697], ["Si", 0.381, 0.1995, 0.6556], ["Si", 0.9604, 0.0994, 0.6869], ["O", 0.6659, 0.8133, 0.6255], ["O", 0.4309, 0.4488, 0.7021], ["O", 0.7105, 0.0206, 0.8063], ["O", 0.8128, 0.2383, 0.6277], ["O", 0.6445, 0.7688, 0.9644], ["O", 0.5425, 0.679, 0.6734], ["O", 0.6999, 0.3904, 0.7137], ["O", 0.8783, 0.7786, 0.7171], ["O", 0.8644, 0.3806, 0.8017], ["O", 0.8528, 0.69, 0.6223], ["Si", 0.4853, 0.5324, 0.8588], ["Si", 0.0492, 0.4842, 0.9298], ["P", 0.3183, 0.2696, 0.8863], ["Si", 0.9075, 0.8482, 0.8065], ["Si", 0.5571, 0.9029, 0.7953], ["O", 0.6333, 0.6585, 0.871], ["O", 0.7973, 0.987, 0.6891], ["O", 0.0137, 0.7365, 0.9213], ["O", 0.5741, 0.2006, 0.879], ["O", 0.4555, 0.8316, 0.8224], ["O", 0.7352, 0.4001, 0.8482], ["Si", 0.8235, 0.4775, 0.8198], ["Si", 0.5002, 0.9999, 0.742], ["O", 0.8108, 0.8378, 0.9127], ["Si", 0.0588, 0.7747, 0.8214], ["O", 0.0869, 0.9825, 0.9254], ["O", 0.4562, 0.3815, 0.8713], ["O", 0.1901, 0.42, 0.6769], ["O", 0.4902, 0.0837, 0.9233], ["Si", 0.8655, 0.594, 0.9303], ["Si", 0.727, 0.2719, 0.7263], ["P", 0.982, 0.818, 0.634], ["O", 0.4987, 0.5328, 0.6251], ["O", 0.0104, 0.1719, 0.6566], ["O", 0.3693, 0.6588, 0.9612], ["O", 0.2574, 0.909, 0.9086], ["O", 0.7502, 0.1571, 0.9228], ["O", 0.7868, 0.2188, 0.8588], ["O", 0.3264, 0.1352, 0.8875], ["O", 0.73, 0.1789, 0.6998], ["Si", 0.8783, 0.097, 0.8031], ["O", 0.1836, 0.8726, 0.9598], ["Si", 0.5267, 0.6719, 0.7551], ["O", 0.2751, 0.2568, 0.659], ["O", 0.431, 0.952, 0.623], ["O", 0.4099, 0.9483, 0.8679], ["Si", 0.4276, 0.8622, 0.6491], ["O", 0.5353, 0.3035, 0.6678], ["Si", 0.6751, 0.4188, 0.6821], ["O", 0.5363, 0.6511, 0.9183], ["Si", 0.4211, 0.0586, 0.8921], ["Si", 0.5024, 0.6508, 0.951], ["Si", 0.1383, 0.3819, 0.7088], ["O", 0.0438, 0.0146, 0.6941], ["O", 0.9139, 0.0773, 0.9377], ["O", 0.4728, 0.4871, 0.9618], ["O", 0.9645, 0.4965, 0.6242], ["O", 0.5516, 0.5594, 0.7721], ["O", 0.9217, 0.8942, 0.9675], ["Si", 0.6279, 0.5822, 0.802], ["Si", 0.9402, 0.3598, 0.7749], ["O", 0.47, 0.945, 0.7737], ["O", 0.7377, 0.578, 0.9113], ["O", 0.2247, 0.8504, 0.8248], ["O", 0.9317, 0.9918, 0.794], ["O", 0.3648, 0.9599, 0.723], ["O", 0.9045, 0.4777, 0.9202], ["Si", 0.6674, 0.0116, 0.6945], ["O", 0.6696, 0.2835, 0.9607], ["O", 0.1176, 0.82, 0.6257], ["O", 0.8646, 0.3512, 0.7456], ["O", 0.8079, 0.4178, 0.6651], ["O", 0.3593, 0.2059, 0.9627], ["O", 0.5923, 0.0158, 0.966], ["O", 0.1883, 0.2491, 0.874], ["O", 0.9544, 0.7964, 0.666], ["O", 0.1771, 0.3767, 0.6228], ["Si", 0.2863, 0.9254, 0.6932], ["O", 0.0034, 0.2248, 0.7089], ["O", 0.1031, 0.4859, 0.7748], ["O", 0.5703, 0.9511, 0.6671], ["O", 0.217, 0.3776, 0.738], ["O", 0.9335, 0.2124, 0.7789], ["O", 0.999, 0.7877, 0.7903], ["O", 0.958, 0.1679, 0.8324], ["P", 0.1445, 0.8777, 0.9293], ["O", 0.0751, 0.5292, 0.9618], ["Si", 0.9442, 0.2445, 0.8593], ["Si", 0.3361, 0.3274, 0.9506], ["P", 0.8211, 0.3799, 0.6342], ["O", 0.5934, 0.6835, 0.7235], ["O", 0.9696, 0.6104, 0.83], ["O", 0.3507, 0.5416, 0.8687], ["Si", 0.6195, 0.1385, 0.9442], ["O", 0.324, 0.0614, 0.6752], ["O", 0.198, 0.3218, 0.9624], ["O", 0.5955, 0.1673, 0.7453], ["O", 0.5782, 0.1598, 0.8264], ["O", 0.922, 0.1501, 0.8884], ["O", 0.6958, 0.38, 0.6204], ["O", 0.742, 0.7428, 0.8091], ["O", 0.387, 0.172, 0.623], ["P", 0.9918, 0.8552, 0.6977], ["Si", 0.2099, 0.5144, 0.7491], ["O", 0.585, 0.9401, 0.7236], ["Si", 0.1666, 0.3084, 0.6525], ["O", 0.5062, 0.5297, 0.8256], ["O", 0.0633, 0.4061, 0.863], ["O", 0.402, 0.7115, 0.6334]]}, "structure_after_r2scan": {"lattice_angstrom": [[9.567, 5.524, 0.0], [-9.567, 5.524, 0.0], [0.0, 0.0, 47.799]], "sites_fractional": [["Ga", 0.9989, 0.5047, 0.5866], ["Ga", 0.1647, 0.8394, 0.5878], ["Ga", 0.9988, 0.0018, 0.5866], ["Ga", 0.1661, 0.339, 0.5865], ["Ga", 0.3393, 0.6737, 0.5883], ["Ga", 0.3355, 0.1707, 0.5873], ["Ga", 0.5006, 0.5064, 0.5874], ["Ga", 0.6702, 0.8374, 0.5877], ["Ga", 0.4913, 0.9996, 0.5876], ["Ga", 0.6625, 0.3388, 0.5835], ["Ga", 0.8323, 0.6683, 0.5841], ["Ga", 0.8293, 0.1802, 0.59], ["N", 0.1705, 0.6722, 0.5761], ["N", 0.3283, 0.0017, 0.5729], ["N", 0.1664, 0.1702, 0.5747], ["N", 0.3334, 0.507, 0.5737], ["N", 0.5021, 0.8371, 0.574], ["N", 0.4969, 0.3403, 0.5728], ["N", 0.667, 0.6708, 0.5727], ["N", 0.8337, 0.0115, 0.5761], ["N", 0.6599, 0.1665, 0.5742], ["N", 0.8352, 0.5045, 0.5714], ["N", 0.0001, 0.8374, 0.5719], ["N", 0.9968, 0.3367, 0.5738], ["Ga", 0.1678, 0.6678, 0.5335], ["Ga", 0.3325, 0.0, 0.5327], ["Ga", 0.167, 0.167, 0.5333], ["Ga", 0.3338, 0.5015, 0.533], ["Ga", 0.5002, 0.8336, 0.5332], ["Ga", 0.4989, 0.3345, 0.5324], ["Ga", 0.6663, 0.6669, 0.5325], ["Ga", 0.8332, 0.002, 0.5338], ["Ga", 0.6658, 0.1655, 0.5331], ["Ga", 0.8342, 0.5011, 0.5316], ["Ga", 0.0005, 0.834, 0.5321], ["Ga", 0.9988, 0.3331, 0.5331], ["N", 0.0, 0.5, 0.5193], ["N", 0.1667, 0.8333, 0.5193], ["N", 0.0, 0.0, 0.5193], ["N", 0.1667, 0.3333, 0.5193], ["N", 0.3333, 0.6667, 0.5193], ["N", 0.3333, 0.1667, 0.5193], ["N", 0.5, 0.5, 0.5193], ["N", 0.6667, 0.8333, 0.5193], ["N", 0.5, 0.0, 0.5193], ["N", 0.6667, 0.3333, 0.5193], ["N", 0.8333, 0.6667, 0.5193], ["N", 0.8333, 0.1667, 0.5193], ["Ga", 0.0, 0.5, 0.4783], ["Ga", 0.1667, 0.8333, 0.4783], ["Ga", 0.0, 0.0, 0.4783], ["Ga", 0.1667, 0.3333, 0.4783], ["Ga", 0.3333, 0.6667, 0.4783], ["Ga", 0.3333, 0.1667, 0.4783], ["Ga", 0.5, 0.5, 0.4783], ["Ga", 0.6667, 0.8333, 0.4783], ["Ga", 0.5, 0.0, 0.4783], ["Ga", 0.6667, 0.3333, 0.4783], ["Ga", 0.8333, 0.6667, 0.4783], ["Ga", 0.8333, 0.1667, 0.4783], ["N", 0.1667, 0.6667, 0.4649], ["N", 0.3333, 1.0, 0.4649], ["N", 0.1667, 0.1667, 0.4649], ["N", 0.3333, 0.5, 0.4649], ["N", 0.5, 0.8333, 0.4649], ["N", 0.5, 0.3333, 0.4649], ["N", 0.6667, 0.6667, 0.4649], ["N", 0.8333, 1.0, 0.4649], ["N", 0.6667, 0.1667, 0.4649], ["N", 0.8333, 0.5, 0.4649], ["N", 0.0, 0.8333, 0.4649], ["N", 1.0, 0.3333, 0.4649], ["Ga", 0.1667, 0.6667, 0.424], ["Ga", 0.3333, 1.0, 0.424], ["Ga", 0.1667, 0.1667, 0.424], ["Ga", 0.3333, 0.5, 0.424], ["Ga", 0.5, 0.8333, 0.424], ["Ga", 0.5, 0.3333, 0.424], ["Ga", 0.6667, 0.6667, 0.424], ["Ga", 0.8333, 1.0, 0.424], ["Ga", 0.6667, 0.1667, 0.424], ["Ga", 0.8333, 0.5, 0.424], ["Ga", 0.0, 0.8333, 0.424], ["Ga", 1.0, 0.3333, 0.424], ["N", 0.0, 0.5, 0.4106], ["N", 0.1667, 0.8333, 0.4106], ["N", 0.0, 0.0, 0.4106], ["N", 0.1667, 0.3333, 0.4106], ["N", 0.3333, 0.6667, 0.4106], ["N", 0.3333, 0.1667, 0.4106], ["N", 0.5, 0.5, 0.4106], ["N", 0.6667, 0.8333, 0.4106], ["N", 0.5, 0.0, 0.4106], ["N", 0.6667, 0.3333, 0.4106], ["N", 0.8333, 0.6667, 0.4106], ["N", 0.8333, 0.1667, 0.4106], ["Ga", 0.0, 0.5, 0.3697], ["Ga", 0.1667, 0.8333, 0.3697], ["Ga", 0.0, 0.0, 0.3697], ["Ga", 0.1667, 0.3333, 0.3697], ["Ga", 0.3333, 0.6667, 0.3697], ["Ga", 0.3333, 0.1667, 0.3697], ["Ga", 0.5, 0.5, 0.3697], ["Ga", 0.6667, 0.8333, 0.3697], ["Ga", 0.5, 0.0, 0.3697], ["Ga", 0.6667, 0.3333, 0.3697], ["Ga", 0.8333, 0.6667, 0.3697], ["Ga", 0.8333, 0.1667, 0.3697], ["N", 0.1667, 0.6667, 0.3563], ["N", 0.3333, 1.0, 0.3563], ["N", 0.1667, 0.1667, 0.3563], ["N", 0.3333, 0.5, 0.3563], ["N", 0.5, 0.8333, 0.3563], ["N", 0.5, 0.3333, 0.3563], ["N", 0.6667, 0.6667, 0.3563], ["N", 0.8333, 1.0, 0.3563], ["N", 0.6667, 0.1667, 0.3563], ["N", 0.8333, 0.5, 0.3563], ["N", 0.0, 0.8333, 0.3563], ["N", 1.0, 0.3333, 0.3563], ["H", 0.3333, 1.0, 0.3349], ["H", 0.1667, 0.1667, 0.3349], ["H", 0.3333, 0.5, 0.3349], ["H", 0.5, 0.8333, 0.3349], ["H", 0.6667, 0.6667, 0.3349], ["H", 0.6667, 0.1667, 0.3349], ["H", 0.8333, 0.5, 0.3349], ["H", 0.0, 0.8333, 0.3349], ["H", 1.0, 0.3333, 0.3349], ["Ga", 0.0063, 0.5019, 0.9978], ["Ga", 0.1693, 0.8343, 0.9984], ["Ga", 0.9947, 0.9863, 0.0003], ["Ga", 0.1696, 0.3278, 0.9995], ["Ga", 0.3346, 0.6627, 0.999], ["Ga", 0.3361, 0.1648, 0.9999], ["Ga", 0.5019, 0.4964, 0.0023], ["Ga", 0.6652, 0.8257, 0.0003], ["Ga", 0.5077, 0.9957, 0.0003], ["Ga", 0.6696, 0.3283, 0.998], ["Ga", 0.836, 0.6608, 0.9983], ["Ga", 0.8316, 0.163, 0.0065], ["N", 0.1712, 0.6689, 0.0122], ["N", 0.3387, 0.9986, 0.0119], ["N", 0.1624, 0.1561, 0.0129], ["N", 0.333, 0.4955, 0.0141], ["N", 0.5001, 0.8278, 0.0141], ["N", 0.5053, 0.3313, 0.0134], ["N", 0.6715, 0.661, 0.0139], ["N", 0.8312, 0.9952, 0.0135], ["N", 0.6679, 0.1657, 0.0152], ["N", 0.8368, 0.4926, 0.0125], ["N", 0.0019, 0.8248, 0.0137], ["N", 0.0031, 0.3313, 0.012], ["Ga", 0.1678, 0.6678, 0.0534], ["Ga", 0.3337, 0.9994, 0.0535], ["Ga", 0.1661, 0.1651, 0.0539], ["Ga", 0.3334, 0.5002, 0.0544], ["Ga", 0.4995, 0.8323, 0.0542], ["Ga", 0.5014, 0.3332, 0.0542], ["Ga", 0.668, 0.6657, 0.0543], ["Ga", 0.8328, 0.9978, 0.055], ["Ga", 0.6653, 0.1672, 0.0554], ["Ga", 0.8336, 0.4988, 0.0533], ["Ga", 0.0001, 0.831, 0.0541], ["Ga", 0.0022, 0.3354, 0.0543], ["N", 0.0, 0.5, 0.0677], ["N", 0.1667, 0.8333, 0.0677], ["N", 0.0, 0.0, 0.0677], ["N", 0.1667, 0.3333, 0.0677], ["N", 0.3333, 0.6667, 0.0677], ["N", 0.3333, 0.1667, 0.0677], ["N", 0.5, 0.5, 0.0677], ["N", 0.6667, 0.8333, 0.0677], ["N", 0.5, 0.0, 0.0677], ["N", 0.6667, 0.3333, 0.0677], ["N", 0.8333, 0.6667, 0.0677], ["N", 0.8333, 0.1667, 0.0677], ["Ga", 0.0, 0.5, 0.1087], ["Ga", 0.1667, 0.8333, 0.1087], ["Ga", 0.0, 0.0, 0.1087], ["Ga", 0.1667, 0.3333, 0.1087], ["Ga", 0.3333, 0.6667, 0.1087], ["Ga", 0.3333, 0.1667, 0.1087], ["Ga", 0.5, 0.5, 0.1087], ["Ga", 0.6667, 0.8333, 0.1087], ["Ga", 0.5, 0.0, 0.1087], ["Ga", 0.6667, 0.3333, 0.1087], ["Ga", 0.8333, 0.6667, 0.1087], ["Ga", 0.8333, 0.1667, 0.1087], ["N", 0.1667, 0.6667, 0.1221], ["N", 0.3333, 1.0, 0.1221], ["N", 0.1667, 0.1667, 0.1221], ["N", 0.3333, 0.5, 0.1221], ["N", 0.5, 0.8333, 0.1221], ["N", 0.5, 0.3333, 0.1221], ["N", 0.6667, 0.6667, 0.1221], ["N", 0.8333, 1.0, 0.1221], ["N", 0.6667, 0.1667, 0.1221], ["N", 0.8333, 0.5, 0.1221], ["N", 0.0, 0.8333, 0.1221], ["N", 1.0, 0.3333, 0.1221], ["Ga", 0.1667, 0.6667, 0.163], ["Ga", 0.3333, 1.0, 0.163], ["Ga", 0.1667, 0.1667, 0.163], ["Ga", 0.3333, 0.5, 0.163], ["Ga", 0.5, 0.8333, 0.163], ["Ga", 0.5, 0.3333, 0.163], ["Ga", 0.6667, 0.6667, 0.163], ["Ga", 0.8333, 1.0, 0.163], ["Ga", 0.6667, 0.1667, 0.163], ["Ga", 0.8333, 0.5, 0.163], ["Ga", 0.0, 0.8333, 0.163], ["Ga", 1.0, 0.3333, 0.163], ["N", 0.0, 0.5, 0.1764], ["N", 0.1667, 0.8333, 0.1764], ["N", 0.0, 0.0, 0.1764], ["N", 0.1667, 0.3333, 0.1764], ["N", 0.3333, 0.6667, 0.1764], ["N", 0.3333, 0.1667, 0.1764], ["N", 0.5, 0.5, 0.1764], ["N", 0.6667, 0.8333, 0.1764], ["N", 0.5, 0.0, 0.1764], ["N", 0.6667, 0.3333, 0.1764], ["N", 0.8333, 0.6667, 0.1764], ["N", 0.8333, 0.1667, 0.1764], ["Ga", 0.0, 0.5, 0.2173], ["Ga", 0.1667, 0.8333, 0.2173], ["Ga", 0.0, 0.0, 0.2173], ["Ga", 0.1667, 0.3333, 0.2173], ["Ga", 0.3333, 0.6667, 0.2173], ["Ga", 0.3333, 0.1667, 0.2173], ["Ga", 0.5, 0.5, 0.2173], ["Ga", 0.6667, 0.8333, 0.2173], ["Ga", 0.5, 0.0, 0.2173], ["Ga", 0.6667, 0.3333, 0.2173], ["Ga", 0.8333, 0.6667, 0.2173], ["Ga", 0.8333, 0.1667, 0.2173], ["N", 0.1667, 0.6667, 0.2307], ["N", 0.3333, 1.0, 0.2307], ["N", 0.1667, 0.1667, 0.2307], ["N", 0.3333, 0.5, 0.2307], ["N", 0.5, 0.8333, 0.2307], ["N", 0.5, 0.3333, 0.2307], ["N", 0.6667, 0.6667, 0.2307], ["N", 0.8333, 1.0, 0.2307], ["N", 0.6667, 0.1667, 0.2307], ["N", 0.8333, 0.5, 0.2307], ["N", 0.0, 0.8333, 0.2307], ["N", 1.0, 0.3333, 0.2307], ["H", 0.3333, 1.0, 0.2521], ["H", 0.1667, 0.1667, 0.2521], ["H", 0.3333, 0.5, 0.2521], ["H", 0.5, 0.8333, 0.2521], ["H", 0.6667, 0.6667, 0.2521], ["H", 0.6667, 0.1667, 0.2521], ["H", 0.8333, 0.5, 0.2521], ["H", 0.0, 0.8333, 0.2521], ["H", 1.0, 0.3333, 0.2521], ["O", 0.2266, 0.6808, 0.8576], ["O", 0.8233, 0.6011, 0.9623], ["O", 0.979, 0.8686, 0.8365], ["O", 0.3464, 0.3328, 0.9168], ["O", 0.3024, 0.8198, 0.6728], ["O", 0.1182, 0.8445, 0.7033], ["O", 0.1646, 0.5541, 0.907], ["Si", 0.533, 0.6806, 0.6393], ["Si", 0.6714, 0.6814, 0.9031], ["O", 0.5891, 0.8109, 0.7751], ["Si", 0.9152, 0.9341, 0.9352], ["O", 0.9937, 0.3158, 0.9284], ["P", 0.8814, 0.1745, 0.9181], ["O", 0.7072, 0.5041, 0.8018], ["O", 0.1253, 0.5221, 0.7202], ["O", 0.9898, 0.9588, 0.6247], ["P", 0.6452, 0.2372, 0.851], ["O", 0.3603, 0.6419, 0.7536], ["O", 0.6743, 0.5703, 0.6845], ["Si", 0.3281, 0.8324, 0.8435], ["Si", 0.1952, 0.5411, 0.8738], ["P", 0.5501, 0.5876, 0.6972], ["Si", 0.3749, 0.1993, 0.6558], ["Si", 0.9534, 0.0986, 0.6883], ["O", 0.6636, 0.8154, 0.6256], ["O", 0.4268, 0.452, 0.7025], ["O", 0.6994, 0.0242, 0.8059], ["O", 0.8096, 0.239, 0.6281], ["O", 0.6364, 0.7689, 0.9643], ["O", 0.5396, 0.6817, 0.6735], ["O", 0.6897, 0.3891, 0.7142], ["O", 0.8723, 0.7743, 0.7173], ["O", 0.8629, 0.3905, 0.8028], ["O", 0.8504, 0.6919, 0.6225], ["Si", 0.4734, 0.5309, 0.8581], ["Si", 0.0382, 0.4819, 0.9295], ["P", 0.3089, 0.2689, 0.8863], ["Si", 0.8985, 0.8529, 0.8063], ["Si", 0.5465, 0.9037, 0.7953], ["O", 0.6215, 0.655, 0.8708], ["O", 0.7903, 0.9866, 0.6904], ["O", 0.0021, 0.7367, 0.9215], ["O", 0.5634, 0.2008, 0.8786], ["O", 0.4451, 0.8317, 0.8225], ["O", 0.7268, 0.4028, 0.8489], ["Si", 0.8157, 0.4831, 0.8207], ["Si", 0.492, 0.0012, 0.7424], ["O", 0.801, 0.8347, 0.9123], ["Si", 0.0493, 0.7816, 0.8222], ["O", 0.0771, 0.9833, 0.9252], ["O", 0.4422, 0.3778, 0.8697], ["O", 0.1812, 0.4177, 0.6773], ["O", 0.4788, 0.0883, 0.9231], ["Si", 0.855, 0.5924, 0.9302], ["Si", 0.7202, 0.2738, 0.7274], ["P", 0.9789, 0.8209, 0.6343], ["O", 0.4962, 0.5355, 0.6251], ["O", 0.0037, 0.1678, 0.6578], ["O", 0.3609, 0.6567, 0.9612], ["O", 0.2468, 0.9081, 0.9086], ["O", 0.7364, 0.1545, 0.922], ["O", 0.7738, 0.2174, 0.8579], ["O", 0.3136, 0.1325, 0.8864], ["O", 0.7244, 0.1805, 0.7009], ["Si", 0.8672, 0.0988, 0.8028], ["O", 0.1733, 0.8737, 0.9598], ["Si", 0.521, 0.6754, 0.7549], ["O", 0.2701, 0.2572, 0.6601], ["O", 0.4282, 0.9529, 0.6232], ["O", 0.4012, 0.9465, 0.8682], ["Si", 0.4246, 0.8644, 0.6496], ["O", 0.5298, 0.3024, 0.6679], ["Si", 0.6685, 0.4185, 0.6825], ["O", 0.5264, 0.6508, 0.9181], ["Si", 0.4108, 0.0592, 0.8917], ["Si", 0.4948, 0.6503, 0.9509], ["Si", 0.1299, 0.3823, 0.7093], ["O", 0.0372, 0.0147, 0.6961], ["O", 0.898, 0.0728, 0.9372], ["O", 0.4683, 0.4878, 0.9616], ["O", 0.9606, 0.497, 0.6247], ["O", 0.546, 0.5628, 0.7718], ["O", 0.9137, 0.8944, 0.9673], ["Si", 0.6197, 0.5847, 0.802], ["Si", 0.9348, 0.3669, 0.7757], ["O", 0.4568, 0.9426, 0.7738], ["O", 0.7255, 0.5748, 0.9115], ["O", 0.2151, 0.8542, 0.8255], ["O", 0.9184, 0.993, 0.7927], ["O", 0.3591, 0.9639, 0.7229], ["O", 0.8948, 0.4774, 0.9198], ["Si", 0.6616, 0.0135, 0.6956], ["O", 0.6636, 0.2829, 0.9607], ["O", 0.1147, 0.8228, 0.6262], ["O", 0.8574, 0.3575, 0.7465], ["O", 0.8018, 0.4169, 0.6655], ["O", 0.3551, 0.2065, 0.9628], ["O", 0.5784, 0.0134, 0.9651], ["O", 0.1757, 0.2502, 0.8764], ["O", 0.9505, 0.8032, 0.6662], ["O", 0.1691, 0.37, 0.6233], ["Si", 0.2804, 0.9253, 0.6932], ["O", 0.9944, 0.2255, 0.7097], ["O", 0.0987, 0.4903, 0.775], ["O", 0.5665, 0.9556, 0.6677], ["O", 0.2103, 0.3793, 0.7383], ["O", 0.9254, 0.2183, 0.7795], ["O", 0.9902, 0.7911, 0.7908], ["O", 0.946, 0.1643, 0.8325], ["P", 0.1339, 0.8778, 0.9292], ["O", 0.0654, 0.5292, 0.9614], ["Si", 0.931, 0.2434, 0.8588], ["Si", 0.3331, 0.3278, 0.9503], ["P", 0.817, 0.3801, 0.6347], ["O", 0.59, 0.6876, 0.7234], ["O", 0.9577, 0.6186, 0.8316], ["O", 0.3394, 0.54, 0.8683], ["Si", 0.608, 0.1382, 0.9437], ["O", 0.3165, 0.0593, 0.6747], ["O", 0.1943, 0.3222, 0.9619], ["O", 0.5899, 0.1677, 0.7464], ["O", 0.5667, 0.1661, 0.8258], ["O", 0.9089, 0.1503, 0.8881], ["O", 0.6925, 0.3806, 0.6206], ["O", 0.7338, 0.7446, 0.8095], ["O", 0.3798, 0.1731, 0.6232], ["P", 0.9863, 0.8553, 0.6983], ["Si", 0.2037, 0.5166, 0.7492], ["O", 0.5767, 0.9405, 0.7242], ["Si", 0.159, 0.305, 0.6533], ["O", 0.4951, 0.532, 0.825], ["O", 0.0511, 0.4049, 0.8623], ["O", 0.4001, 0.7142, 0.6337]]}, "definitions": "The barrier for holes is the channel's valence edge less the insulator's, and that for electrons is the insulator's conduction edge less the channel's. By our own rule, the glass's valence edge passes over one filled level for every 20 anions, which in oxides usually puts it 0.2 to 0.7 eV under the highest, and with nitrogen can put it further. Its conduction edge passes over up to as many empty levels that are spread over fewer than ten atoms.", "run_times": ["r²SCAN and HSE06 on the channel's crystal (4 atoms): 11 s on 16 vCPUs (Intel Xeon).", "melt, quench and vibrations of the glass with PET-MAD, 6 runs (124 atoms): 1,257 to 6,115 s each on 4 vCPUs (AMD EPYC, Intel Xeon).", "r²SCAN relaxation of the glass in the DFT code, 6 runs (124 atoms): 129 to 330 s each on 16 vCPUs (AMD EPYC, Intel Xeon).", "levels of the glass in the DFT code, once with HSE06 and twice with dielectric-dependent PBE0, 6 runs (124 atoms): 301 to 378 s each on 16 vCPUs (AMD EPYC).", "melt and quench of the insulator on the channel with PET-MAD, 10 runs (301 atoms): 1,479 to 1,804 s each on 16 vCPUs (AMD EPYC).", "r²SCAN relaxation of the stack in the DFT code, 10 runs (391 atoms): 347 to 816 s each on 16 vCPUs (AMD EPYC, Intel Xeon)."]}